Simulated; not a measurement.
{"formula": "RbNaThCl6", "space_group": "P-31c", "property": "phonon spectrum", "method": {"name": "harmonic phonons by finite displacements in r²SCAN+rVV10", "program": "Our DFT code for the forces and phonopy 4.13 for the interpolation, with our own scripts for the force constants and sums", "known_error": "In our tests of r²SCAN, 11 of 136 crystals with a measured structure had an imaginary mode, and in 7 crystals whose lowest mode was at 20i to 73i cm⁻¹, VASP's lay within 9 cm⁻¹ of it."}, "notes": ["The force constants are from frozen waves at 4 distinct wavevectors, on a superlattice that is at least 14 Å across.", "The LO–TO splitting is from Born charges and ε∞ found by perturbation theory in our DFT code with r²SCAN.", "The optical frequencies at Γ are without the shift of the longitudinal modes.", "The zone's boundary is listed only where a wave doubles the cell.", "The dispersion's lines are in the reciprocal axes of the conventional cell, and run from Γ up to the wave that doubles the primitive cell. A point with * is interpolated, which is least sure for the lowest branches, and can make a real mode imaginary. At ζ = 0 the longitudinal modes have their shift for that direction. A mode with * that lies below the lowest calculated one may be the interpolation's own error.", "A negative frequency is an imaginary one.", "The vibrations are calculated without spin–orbit coupling, which can shift them with such heavy atoms.", "The remaining notes are on the crystal's structure and ground state.", "The gap of a halide in r²SCAN+rVV10 is typically 25 to 35% too narrow, by our tests."], "caution": "Some of these results are doubtful; see the notes after them.", "structure": {"cell": {"a": 7.158, "c": 13.543}, "sites": [["Rb", "2b", 0, 0, 0], ["Na", "2c", "1/3", "2/3", 0.25], ["Th", "2d", "2/3", "1/3", 0.25], ["Cl", "12i", 0.0091, 0.3764, 0.6363]], "relaxed_in": "r²SCAN+rVV10", "starting_structure": "a calculated one from the Alexandria database"}, "values": {"has_imaginary_modes": true, "most_imaginary_frequency_cm-1": -11, "most_imaginary_at": "M", "highest_frequency_cm-1": 297, "optical_frequencies_at_gamma_cm-1": [19, 23, 30, 30, 36, 36, 50, 50, 56, 64, 64, 66, 66, 68, 68, 76, 77, 77, 78, 80, 80, 88, 106, 114, 114, 120, 120, 134, 134, 139, 139, 154, 159, 174, 176, 185, 185, 185, 185, 238, 238, 240, 240, 251, 251, 254, 254, 259, 295, 295, 295], "highest_longitudinal_frequency_at_gamma_cm-1": 297, "frequencies_at_zone_boundary_cm-1": {"M": [-11, -4, 13, 19, 25, 34, 37, 37, 40, 43, 44, 49, 55, 60, 65, 67, 67, 71, 74, 77, 84, 88, 89, 94, 95, 104, 110, 111, 116, 117, 129, 132, 136, 141, 161, 165, 172, 173, 185, 186, 195, 196, 242, 243, 243, 248, 254, 259, 259, 260, 271, 281, 296, 296], "L": [10, 10, 19, 19, 24, 24, 37, 37, 42, 42, 46, 46, 59, 59, 67, 67, 70, 70, 72, 72, 85, 85, 92, 92, 104, 104, 111, 111, 113, 113, 131, 131, 139, 139, 163, 163, 172, 172, 186, 186, 196, 196, 242, 242, 249, 249, 254, 254, 258, 258, 277, 277, 296, 296], "A": [18, 18, 18, 18, 18, 18, 42, 42, 44, 44, 44, 44, 67, 67, 67, 67, 67, 67, 76, 76, 78, 78, 78, 78, 101, 101, 117, 117, 117, 117, 137, 137, 137, 137, 157, 157, 177, 177, 185, 185, 185, 185, 239, 239, 239, 239, 253, 253, 253, 253, 295, 295, 296, 296]}, "dispersion_cm-1": {"(ζ, 0, 0)": {"ζ = 0": [0, 0, 0, 19, 23, 30, 30, 36, 37, 50, 50, 56, 64, 64, 66, 66, 68, 73, 76, 77, 78, 79, 79, 80, 88, 106, 114, 114, 120, 122, 134, 134, 139, 139, 154, 159, 174, 176, 185, 185, 185, 200, 238, 240, 240, 240, 251, 254, 254, 259, 291, 295, 295, 296], "ζ = 1/4*": [-11, 14, 19, 20, 28, 29, 32, 37, 40, 46, 47, 48, 55, 59, 62, 64, 68, 71, 81, 82, 83, 84, 85, 86, 95, 101, 112, 113, 118, 119, 131, 135, 138, 139, 159, 161, 173, 175, 185, 186, 191, 199, 240, 240, 243, 243, 254, 255, 257, 263, 281, 286, 295, 296], "ζ = 1/3*": [-12, 7, 18, 22, 28, 31, 36, 37, 43, 43, 45, 46, 51, 60, 64, 65, 68, 69, 78, 82, 82, 86, 86, 89, 98, 103, 110, 112, 116, 118, 130, 133, 137, 140, 160, 163, 173, 174, 185, 186, 193, 198, 241, 241, 243, 246, 253, 256, 258, 267, 273, 284, 295, 297], "ζ = 1/2": [-11, -4, 13, 19, 25, 34, 37, 37, 40, 43, 44, 49, 55, 60, 65, 67, 67, 71, 74, 77, 84, 88, 89, 94, 95, 104, 110, 111, 116, 117, 129, 132, 136, 141, 161, 165, 172, 173, 185, 186, 195, 196, 242, 243, 243, 248, 254, 259, 259, 260, 271, 281, 296, 296]}, "(ζ, ζ, 0)": {"ζ = 0": [0, 0, 0, 19, 23, 30, 30, 36, 37, 50, 50, 56, 64, 64, 66, 66, 68, 73, 76, 77, 78, 79, 79, 80, 88, 106, 114, 114, 120, 122, 134, 134, 139, 139, 154, 159, 174, 176, 185, 185, 185, 200, 238, 240, 240, 240, 251, 254, 254, 259, 291, 295, 295, 296], "ζ = 1/3*": [15, 15, 26, 26, 28, 28, 33, 33, 39, 39, 40, 43, 60, 60, 62, 65, 65, 72, 80, 80, 85, 88, 89, 89, 106, 106, 108, 112, 112, 116, 128, 128, 139, 142, 163, 163, 173, 173, 188, 188, 194, 194, 239, 245, 245, 245, 255, 255, 260, 271, 271, 272, 296, 296], "ζ = 1/2": [-11, -4, 13, 19, 25, 34, 37, 37, 40, 43, 44, 49, 55, 60, 65, 67, 67, 71, 74, 77, 84, 88, 89, 94, 95, 104, 110, 111, 116, 117, 129, 132, 136, 141, 161, 165, 172, 173, 185, 186, 195, 196, 242, 243, 243, 248, 254, 259, 259, 260, 271, 281, 296, 296]}, "(0, 0, ζ)": {"ζ = 0": [0, 0, 0, 23, 30, 30, 31, 36, 36, 50, 50, 56, 64, 64, 66, 68, 68, 69, 76, 77, 77, 78, 79, 79, 88, 109, 114, 114, 120, 120, 134, 134, 139, 139, 154, 159, 176, 177, 185, 185, 185, 185, 238, 238, 240, 240, 251, 251, 254, 254, 295, 295, 296, 297], "ζ = 1/4*": [9, 9, 11, 22, 25, 25, 34, 40, 40, 48, 48, 52, 65, 65, 66, 68, 68, 68, 76, 77, 77, 77, 79, 79, 93, 107, 115, 115, 119, 119, 135, 135, 139, 139, 155, 159, 176, 177, 185, 185, 185, 185, 238, 238, 240, 240, 252, 252, 254, 254, 295, 295, 296, 296], "ζ = 1/2": [18, 18, 18, 18, 18, 18, 42, 42, 44, 44, 44, 44, 67, 67, 67, 67, 67, 67, 76, 76, 78, 78, 78, 78, 101, 101, 117, 117, 117, 117, 137, 137, 137, 137, 157, 157, 177, 177, 185, 185, 185, 185, 239, 239, 239, 239, 253, 253, 253, 253, 295, 295, 296, 296]}}, "density_of_states": {"bin_width_cm-1": 20, "percent_of_modes": [5, 10, 9, 10, 10, 9, 7, 1, 7, 7, 0, 1, 12, 4, 5], "percent_imaginary": 0.6}, "mean_frequency_cm-1": null, "zero_point_energy_meV_per_atom": null, "vibrational_entropy_J_per_K_mol_atoms": null, "isochoric_heat_capacity_J_per_K_mol_atoms": null}, "ground_state": {"method": "r²SCAN+rVV10", "program": "our DFT code", "energy_above_hull_meV_per_atom": 51, "magnetic_order": "none"}, "notes_on_the_results": {"notes": ["There are imaginary modes at 1 of the 4 wavevectors that were calculated. The lowest calculated mode is 11i cm⁻¹ at M. It has 39% of its kinetic energy on Cl, 29% on Rb and 28% on Th, and moves the atoms mostly perpendicular to c. Rb moves furthest. So the crystal would probably distort at 0 K, unless zero-point motion prevents it. Heat can make such a structure stable, which harmonic phonons can't show.", "The sums over the modes don't count as values, since they need every mode to be real. With every imaginary mode, which is 0.6% of all, taken as a real one of the same size, the sums over the zone give a mean frequency of 130 cm⁻¹, a zero-point energy of 24.2 meV per atom, and at 298 K an entropy of 44.6 and a heat capacity of 23.8 J/(K·mol of atoms). The lowest gap in the spectrum runs from 143 to 154 cm⁻¹."]}, "run_times": {"this_property": ["Our DFT code, r²SCAN+rVV10 single point (18 atoms, 24 k-points): 22 s on 4 vCPUs (Intel Xeon).", "Our DFT code, r²SCAN+rVV10 single point, 47 runs: from 11 s (18 atoms, 24 k-points) to 40 s (36 atoms, 12 k-points) on 16 vCPUs, summing to 19 min.", "Our DFT code, r²SCAN DFPT permittivity and Born charges with their ground state (18 atoms, 32 k-points, further k-points of its own for the field's response): 20 s on 16 vCPUs (Intel Xeon).", "phonopy, phonon spectrum and thermal properties from given force constants (18 atoms): 2 s on 4 vCPUs (AMD EPYC).", "phonopy, phonon density of states from given force constants (18 atoms): 5 s on 4 vCPUs (Intel Xeon).", "phonopy, phonon dispersion from given force constants (18 atoms): 2 s on 4 vCPUs (Intel Xeon).", "Together these used 5.3 vCPU-hours."]}}